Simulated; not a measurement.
{"formula": "CoSb2O6", "space_group": "P4_2/mnm", "property": "a calculation that gave no result", "of": {"calculation": "magnetocrystalline anisotropy", "settings": {"functional": "r2SCAN", "self-consistent": false}}, "method": {"name": "magnetocrystalline anisotropy, for the crystal as relaxed in r²SCAN+U (U = 2.3 eV on Co)", "program": "dft"}, "notes": ["The remaining notes are on the crystal's structure and ground state.", "In our tests on oxides, the gap in r²SCAN with a U missed measured ones by 0.5 eV on average, and was about as often too wide as too narrow.", "r²SCAN+U can choose the wrong magnetic order, or give one to a crystal that really has none."], "structure": {"cell": {"a": 4.671, "c": 9.327}, "sites": [["Co", "2a", 0, 0, 0], ["Sb", "4e", 0, 0, 0.3322], ["O", "4f", 0.3105, 0.3105, 0], ["O", "8j", 0.3011, 0.3011, 0.3266]], "relaxed_in": "r²SCAN+U (U = 2.3 eV on Co)", "starting_structure": "a measured one from the Crystallography Open Database"}, "ground_state": {"method": "r²SCAN+U", "program": "dft", "energy_above_hull_meV_per_atom": 0, "magnetic_order": "antiferromagnetic"}, "notes_on_the_results": {"notes": ["The anisotropy is not settled, since the spins' response to spin–orbit coupling comes out unstable. An unstable response may be the method's fault, or the calculated collinear order may be no minimum."]}, "run_times": {"this_calculation": ["r²SCAN single point with force-theorem magnetic anisotropy, stopped by an error, 3 runs (36 atoms, 45 k-points, spin-polarised): 94 s to 2.2 min each on 16 vCPUs (AMD EPYC), summing to 6.0 min."]}}